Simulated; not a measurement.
{"formula": "Rb5YbO4", "space_group": "Pmmn", "property": "magnetic ordering temperature, exchange couplings and magnons", "method": {"name": "r²SCAN linear response, with a classical Monte Carlo", "program": "The DFT code and UppASD 6.0.2", "known_error": "Our tests had too few crystals with such spins to give its error."}, "notes": ["These values belong to the calculated collinear order, which may well not be the real one, and another order would have others.", "The spins are turned slightly, with all the electrons free to relax, and the energy is mapped on E = −Σ J e·e over pairs of unit vectors, so a positive J favours parallel spins.", "The response is on a k-mesh of 36 points, with 412 empty bands and a smearing of 0.05 eV.", "The Curie–Weiss temperature is much rougher than an ordering temperature, and can have the wrong sign where couplings compete.", "With the same couplings, quantum spins S would have mean-field and Curie–Weiss temperatures (S + 1)/S times as large as these classical ones.", "The remaining notes are on the crystal's structure and ground state.", "r²SCAN binds trivalent Yb too weakly, by about 0.6 eV for each Yb atom beyond its usual error, and divalent YbCl₂ by 0.4, in our tests against measurement. It also puts Yb's filled 4f levels too high, which narrows the gap of a compound of divalent Yb or closes it.", "Beside the open 4f shell of trivalent Ce, Eu or Yb, the gap in r²SCAN usually opens at the 4f levels, and was 4 to 8 times too narrow in our tests on five oxides.", "With spin–orbit coupling a gap in r²SCAN is usually too narrow, so it needn't be nearer the real one than the gap without.", "r²SCAN can choose the wrong magnetic order, or give one to a crystal that really has none."], "caution": "Some of these results are doubtful; see the notes after them.", "values": {"neel_temperature_K": null}, "structure": {"origin_choice": 2, "cell": {"a": 8.411, "b": 8.937, "c": 6.559}, "sites": [["Rb", "2a", 0.25, 0.25, 0.1608], ["Rb", "8g", 0.0154, 0.5607, 0.2599], ["Yb", "2b", 0.25, 0.75, 0.7848], ["O", "4e", 0.25, 0.5488, 0.959], ["O", "4f", 0.5345, 0.25, 0.3819]], "relaxed_in": "r²SCAN", "starting_structure": "a guess, made by putting other elements into another crystal's structure, and relaxing or resizing it with learned potentials"}, "ground_state": {"method": "r²SCAN", "program": "dft", "energy_above_hull_meV_per_atom": 6, "magnetic_order": "antiferromagnetic", "kind_of_order_is_decided_in_this_method": false}, "notes_on_the_results": {"notes": ["Because of the f moments of Yb, none of the figures below is given as a value.", "In this calculation it is an insulator. Its spins are Yb 1.00 μB, with what they induce around them. Spin–orbit coupling is left out, and the functional describes the f moments of Yb badly, so what follows may be far from the truth.", "The chief couplings in meV, each with the first atom's number of such neighbours and how their spins lie: Yb–Yb −0.01 (2 at 6.56 Å, opposed).", "All of one atom's couplings add up to: Yb +0.02 meV. In such a sum each counts as positive where it favours this order. The model fades them out between 7 and 14 Å, and each sum is of the faded ones, though the chief couplings are given whole. Pairs that the crystal's symmetry relates have different couplings in this order, which no Heisenberg model on a rigid lattice would give. The couplings are therefore averaged, and then add up to: Yb +0.02 meV. In the model, parallel spins lie 0.03 meV per spin above this order, with the structure held.", "Cooled in UppASD, the model ends in another collinear order, under 0.01 meV per spin below this order. That gain is 7.6% of the cooled state's energy. In that state the Yb–Yb pairs at 6.75 Å that are opposed in this order have a mean cosine of +1.00, and the Yb–Yb pairs at 7.18 Å that are parallel in this order have a mean cosine of −1.00. That is for the averaged couplings. With those that were calculated, a small turn lowers this order's energy markedly, so a canted state or another order may lie lower.", "In a classical Monte Carlo (UppASD) the cooled state orders at 0.03 K, against 0.10 K in mean field. That state isn't the collinear order that was calculated. Couplings from small turns may not hold so far from the calculated order, so they suggest only that turning some spins would lower it. The Curie–Weiss temperature is −0.12 K for these classical spins.", "In our tests this response put near neighbours' couplings up to about 4 meV too far in favour of the order that it started from. With couplings as weak as these, that can decide whether the order is stable, and raise its temperature and its magnons' energies and speeds.", "The remaining notes are on the crystal's structure and ground state.", "The magnetic order is undecided, since the states that were compared may fill their orbitals differently.", "The ground state's band edges weren't searched for again with spin–orbit coupling, so its gap with that may be too wide."]}, "run_times": {"this_property": ["r²SCAN single point (40 atoms, 18 k-points, spin-polarised, light settings): 12 s on 16 vCPUs (AMD EPYC).", "r²SCAN single point with exchange couplings (40 atoms, 36 k-points, spin-polarised): 12 min on 32 vCPUs (Intel Xeon).", "UppASD, classical Heisenberg Monte Carlo temperature scan with the model's ground state (4 spins and 104 couplings per cell, supercells of some thousands of spins): 19 s on 16 vCPUs (AMD EPYC).", "Together these used 6.8 vCPU-hours."]}}